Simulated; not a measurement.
{"formula": "FeRuIr", "space_group": "Imm2", "property": "Mössbauer parameters", "of": {"nucleus": "193Ir"}, "method": {"name": "r²SCAN", "program": "dft", "known_error": "These runs use the DFT code's usual PAW data, as the ground state did."}, "notes": ["The hyperfine field rests on the calculated magnetic order, leaves out its orbital and dipolar parts, which can be as large, and isn't given as a value. It has hardly been tested at this nucleus, and may be several times off.", "Spin–orbit coupling is left out, which can move the gradients at and beside Ir. In our tests it moved some heavy elements' by next to nothing, and Bi's in Bi₂Se₃ by over half.", "The gradients are those of the magnetic state, whose order, uneven filling of the orbitals or slight distortion can give a site a gradient or an asymmetry that the structure's symmetry forbids.", "A range runs over a site's atoms, which the magnetic state makes differ.", "The remaining notes are on the crystal's structure and ground state.", "r²SCAN puts the magnetic metals Cr, Fe and Co too low in energy beside many of their compounds, so one that has been made can seem unstable, most of all where that element is among its competing phases.", "r²SCAN can give a metal moments that are too large, or that the real one lacks, and can choose the wrong order."], "caution": "The crystal's structure or ground state is in some doubt; see the notes after the results.", "values": {"sites": {"Ir": {"isomer_shift_mm_per_s": {"from": 0.91, "to": 0.93}, "quadrupole_splitting_mm_per_s": {"from": -0.75, "to": -0.53}, "Vzz_1e21_V_per_m2": {"from": -4.52, "to": -3.29}, "asymmetry": {"from": 0.48, "to": 0.69}, "Vzz_axis": "towards a neighbouring Ir", "contact_hyperfine_field_T": null}}}, "structure": {"cell": {"a": 2.706, "b": 3.684, "c": 7.999}, "sites": [["Fe", "2a", 0, 0, 0], ["Ru", "2a", 0, 0, 0.3371], ["Ir", "2a", 0, 0, 0.6652]], "relaxed_in": "r²SCAN", "starting_structure": "a calculated one from the Alexandria database"}, "ground_state": {"method": "r²SCAN", "program": "dft", "energy_above_hull_meV_per_atom": 142, "magnetic_order": "antiferromagnetic"}, "notes_on_the_results": {"notes": ["The parameters are for atoms at rest. Velocities are for the γ ray of 73 keV. The splitting has the sign of eQVzz, for the ground level's tabulated quadrupole moment Q of +751 mb (Stone, IAEA, INDC(NDS)-0833, 2021).", "At Ir the calculation gives a contact hyperfine field of size 7.9 to 25.2 T.", "By Löwdin's projections in the DFT code, Ir's d orbitals hold 7.92 electrons, and dxy + dx²−y² − (dxz + dyz)/2 − dz² is +0.03, with z along the axis of Vzz. These counts move charge from anions to cations, so they compare only between sites with like neighbours, and to about 0.03 electron. A positive imbalance makes Vzz more positive, but uneven p orbitals, which aren't counted, often outweigh it.", "The isomer shift is against Ir metal, from the density at the nucleus by a straight line that is fitted to the measured shifts of 7 sites. So few sites make the known error itself unsure, and five of them are complex ions, which we calculated in salts of our own choice.", "The remaining notes are on the crystal's structure and ground state.", "A non-collinear magnetic order, of which none was calculated, is likely to be lower.", "In its magnetic order, a distortion shifts atoms by up to 0.02 Å, which is averaged out in the structure that is given."]}, "run_times": {"this_property": ["r²SCAN single point with electric field gradients (12 atoms, 1,152 k-points, spin-polarised): 67 s on 16 vCPUs (AMD EPYC).", "r²SCAN single point with electric field gradients on a coarser k-mesh as a check (12 atoms, 600 k-points, spin-polarised): 3.0 min on 16 vCPUs (Intel Xeon).", "r²SCAN single point (12 atoms, 1,600 k-points, spin-polarised): 5.2 min on 16 vCPUs (AMD EPYC).", "Together these used 2.5 vCPU-hours."]}}